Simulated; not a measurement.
{"formula": "AgGaS2", "space_group": "I-42d", "property": "sound speeds, the Debye temperature, and rough estimates of the thermal conductivity", "method": {"name": "Christoffel's equation for sound, starting from the crystal as relaxed in r²SCAN+rVV10", "program": "dft", "run_in": "r²SCAN+rVV10", "by_quantity": ["Debye temperature, longitudinal speed of sound, transverse speed of sound: r²SCAN+rVV10, from the elastic constants"], "in_general": "The elastic constants, from strained cells in the ground state's own method, give the speeds and the Debye temperature. Cahill's model gives the conductivity of a glass, and Slack's formula a rough one for the crystal, with no scattering calculated and the anharmonicity guessed from Poisson's ratio. In our test on 51 measured crystals, with r²SCAN's elastic constants, Slack's was typically off by a factor of 2.6, either way. The ground state's own program gives the stresses. Our own scripts fit the elastic constants to them, and apply the published formulas."}, "structure": {"cell": {"a": 5.736, "c": 10.312}, "sites": [["Ag", "4a", 0, 0, 0], ["Ga", "4b", 0, 0, 0.5], ["S", "8d", 0.2883, 0.25, 0.125]], "relaxed_in": "r²SCAN+rVV10", "starting_structure": "a measured one from the Crystallography Open Database"}, "values": {"longitudinal_sound_speed_of_a_polycrystal_in_km/s": 4.51, "shear_sound_speed_of_a_polycrystal_in_km/s": 1.96, "Debye_mean_of_the_sound_speeds_in_km/s": 2.19, "highest_sound_speed_in_any_direction_in_km/s": 4.85, "lowest_sound_speed_in_any_direction_in_km/s": 1.58, "acoustic_impedance_of_a_polycrystal_in_MRayl": 21.3, "Debye_temperature_from_the_elastic_constants_in_K": 236, "least_lattice_thermal_conductivity_at_300_K_by_Cahill's_model_in_W/(m_K)": 0.57, "lattice_thermal_conductivity_at_300_K_by_Slack's_formula_in_W/(m_K)": 0.9}, "notes_on_the_results": {"notes": ["Sound, from the elastic constants by the DFT code's r²SCAN+rVV10: in a polycrystal 4.51 km/s lengthwise and 1.96 in shear, from a bulk modulus of 71.8 GPa, a shear modulus of 18.2 GPa and a density of 4.73 g/cm³. Its acoustic impedance is 21.3 MRayl.", "The three waves' speeds in km/s are 4.44, 2.62 and 2.03 along a; 4.13, 2.03 and 2.03 along c. Over all directions they range from 1.58 to 4.85.", "Debye temperature: 236 K, from a mean speed of 2.19 km/s, which is over the single crystal's directions and weights the slowest waves most.", "Cahill's model gives 0.57 W/(m K) at 300 K for the conductivity that its lattice would have as a glass, which is roughly the least that it could have.", "Slack's formula gives 0.9 W/(m K) at 300 K, for 8 atoms in the primitive cell and a Grüneisen parameter of 2.44, which is only guessed from Poisson's ratio, 0.38. No scattering of phonons was calculated."]}, "run_times": {"this_calculation": ["r²SCAN+rVV10 relaxation in a fixed cell for the elastic constants, 4 runs (8 atoms, 5×5×5 k-mesh): from 27 s (5 steps) to 2.1 min (7 steps) on 16 vCPUs (Intel Xeon), summing to 5.6 min.", "r²SCAN+rVV10 relaxation in a fixed cell for the elastic constants (8 atoms, 5×5×5 k-mesh, 2 steps): 2.1 min on 4 vCPUs (Intel Xeon).", "Together these used 98 vCPU-minutes."]}}